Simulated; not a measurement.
{"material": "amorphous SiO₂/largely crystalline HfO₂ with an oxide layer of 75% Ti and 25% Dy", "family": "dipole layers between amorphous silica and largely crystalline hafnia", "design": {"dopant": "Dy", "codopant": "Ti", "share": 75}, "added_cations_1e14_per_cm2": {"Dy": 1.81, "Ti": 5.44}, "method": "Learned potentials made this structure. NEP89 quenched the two films, and PET-MAD relaxed them, and then, with every mass set to 25 u, melted the middle of the stack at 5000 K, held it at 3200 K for 4.5 ps, cooled it to 1400 K in 9 ps and then to 100 K, and relaxed it. r²SCAN in our DFT code at 500 eV (PAW, Γ point, dipole correction) then relaxed it for up to 12 steps, towards 0.12 eV/Å. Atoms tagged 0 stayed where the potentials put them, and those tagged 2 moved as one body. The undoped stacks' and crystalline oxides' values were calculated beforehand in our DFT code, with the same PAW files. A threshold shift is the vacuum step of a blank, which is the same stack with a layer of HfO₂, less this stack's. The learned potential is poor for open 4f shells, so it melted Y in place of Dy, and only the DFT relaxation tells the two apart. There Dy is trivalent, with its 4f electrons held in the core, so their levels are left out of the gap.", "check_against_measurements": "This method missed its check: for six elements, differences between mean shifts were 0.32 V off, where 0.25 was allowed and predicting no change gives 0.44. That supports a large change's direction, and not its size. The other quantities are unchecked. Measured with Dy alone, in other stacks: about −0.25 V from a 1 nm cap, of which an unknown share reached the interface (Van Elshocht et al., Journal of Vacuum Science and Technology B 27, 209, 2009). Measured with Ti alone, in other stacks: about +0.25 V for 1 nm of its oxide (Maeng et al., Applied Physics Letters 96, 082905, 2010).", "limits": "There is no silicon channel, gate metal or fixed charge, and the layer was put at the interface by hand. The potentials have no explicit long-range electrostatics. PET-MAD's energies favour large dipoles more than r²SCAN's do, so it probably exaggerates differences between layers. The slab's free faces can set its gap. The melt's height is fixed by an assumed volume for each oxide, which the added thickness mostly repeats.", "note": "This is one small glass. Its step scatters from glass to glass by 0.6 to 1.2 V, depending on the layer, so only the mean of many is a prediction. A state's shares are as our DFT code divides it among the atoms, and another division would give other shares.", "caution": "Some of these results are doubtful; see the notes after them.", "zero_of_the_shifts": "The blank only adds HfO₂ to HfO₂, which should shift nothing, yet its vacuum step lies 0.26 ± 0.05 V from that of the stack with no layer, for an unknown cause. So the zero of these shifts is unsure by about that much, and those from the blank were mostly more negative than the measured ones. This layer's mean shift is negative from the blank and positive from the stack with no layer, so the calculation doesn't show which way it moves a threshold.", "threshold_shift_of_all_cells_V": {"mean": -0.011, "standard_error": 0.064, "cells": 127, "mean_from_the_stack_with_no_layer": 0.257}, "r2SCAN": {"vacuum_step_hafnia_less_silica_eV": -1.404, "slab_gap_eV": 3.473, "highest_filled_state_shares": {"O": 0.94, "Si": 0.0, "Hf": 0.03, "Dy": 0.01, "Ti": 0.03}, "lowest_empty_state_shares": {"O": 0.23, "Si": 0.0, "Hf": 0.04, "Dy": 0.01, "Ti": 0.72}, "threshold_shift_V": 0.259, "largest_force_left_eV_per_angstrom": 0.114, "dopants": {"Dy": {"effective_coordination_number": 5.87, "oxygen_bond_angstrom": 2.265, "share_of_its_oxygens_on_Si": 0.23, "share_of_its_oxygens_on_Hf": 0.77}, "Ti": {"effective_coordination_number": 4.45, "oxygen_bond_angstrom": 1.876, "share_of_its_oxygens_on_Si": 0.19, "share_of_its_oxygens_on_Hf": 0.81}}, "Si_O_Si_bridges": 44, "oxygens_on_one_Si": 8, "O_O_bonds": 0}, "structure_from_the_learned_potentials": {"cell_angstrom": [10.5, 10.5, 29.0], "elements": "O O O O O O O O O Si O O Si Si O Si Si Si O O O O O O O Si O O O O O Si O O O O O O O O O O Si Si Si O Si O O O Si O O O Si Si O O Si Si Si O Si O Si Si O O Si O Si Si O Hf O O Hf Hf Hf O O Hf Hf O O O O Hf O O O O Hf Hf Hf Hf Hf O O O O Hf Hf O O O Hf O Hf O O O Hf Hf O O Hf O O Hf O Hf O O O Hf Hf O O O O O O Hf O O O O O O O O O O O O O O Dy O O Ti O O O Ti O O O Ti Ti Ti O O Dy O Ti", "tags": "01101110110101000101001000100111001000011100110111111101000100000100111121112212122111121122111111222112222212221121222222121221111122122212111111111111111111111111111", "positions_angstrom": [[2.528, 2.356, 7.9], [3.065, 3.894, 17.531], [9.285, 0.143, 10.833], [9.384, 2.866, 5.628], [0.74, 1.409, 12.493], [1.067, 3.942, 11.676], [3.124, 2.193, 12.168], [5.701, 1.542, 8.286], [5.214, 1.719, 10.817], [2.342, 8.605, 9.659], [9.777, 0.232, 5.897], [0.18, 6.223, 12.197], [1.121, 2.605, 8.674], [8.491, 0.271, 12.261], [4.651, 5.591, 5.358], [5.046, 5.304, 8.512], [5.757, 1.38, 6.673], [10.113, 9.65, 9.842], [10.267, 6.33, 7.713], [7.368, 2.962, 10.297], [6.161, 8.542, 8.015], [0.676, 4.146, 8.518], [2.367, 0.723, 14.783], [8.3, 8.687, 6.346], [2.06, 7.514, 8.498], [2.782, 2.344, 6.282], [6.063, 8.125, 18.928], [6.246, 7.569, 5.572], [6.214, 5.723, 7.48], [10.041, 8.25, 10.702], [1.24, 9.819, 9.612], [10.222, 4.857, 11.491], [2.756, 3.814, 5.594], [6.211, 10.37, 6.198], [9.003, 4.124, 12.204], [10.495, 1.789, 7.833], [9.468, 9.701, 8.352], [2.093, 6.323, 6.189], [4.251, 1.66, 6.06], [3.865, 9.076, 9.382], [1.36, 1.987, 10.107], [5.881, 8.401, 10.874], [6.706, 8.83, 6.518], [8.045, 3.649, 6.214], [0.074, 8.215, 14.748], [3.068, 8.165, 15.524], [3.29, 5.213, 6.176], [8.056, 1.786, 12.47], [9.368, 10.451, 13.605], [4.841, 6.629, 9.399], [4.498, 1.29, 12.204], [5.305, 3.986, 9.376], [5.305, 1.524, 13.566], [5.475, 8.421, 13.769], [1.117, 7.121, 7.227], [7.685, 3.236, 11.893], [1.428, 1.684, 5.633], [7.371, 4.934, 5.386], [9.78, 4.975, 8.479], [1.624, 2.42, 11.619], [6.162, 5.963, 5.875], [6.855, 2.518, 6.238], [9.676, 9.382, 6.781], [8.59, 4.231, 7.654], [10.389, 1.69, 6.201], [5.255, 8.202, 9.381], [3.717, 4.89, 7.707], [0.492, 8.458, 6.536], [5.701, 9.166, 12.328], [9.55, 5.231, 10.047], [5.917, 2.517, 9.624], [0.625, 7.708, 11.794], [3.474, 9.074, 23.642], [4.857, 2.303, 19.741], [4.303, 9.573, 17.113], [8.662, 5.423, 17.787], [1.725, 2.673, 23.212], [1.725, 7.922, 23.21], [9.334, 3.417, 16.138], [6.976, 6.633, 23.578], [7.014, 2.81, 19.903], [3.474, 5.258, 22.111], [5.225, 7.921, 23.21], [1.414, 9.385, 18.098], [6.66, 9.568, 16.456], [5.403, 1.472, 18.117], [7.101, 5.721, 19.886], [10.478, 0.008, 22.111], [3.646, 0.405, 19.992], [8.864, 5.096, 15.217], [10.472, 3.824, 23.635], [5.223, 9.388, 21.822], [1.801, 1.1, 19.427], [5.954, 10.016, 18.31], [4.945, 6.59, 19.359], [9.022, 6.588, 19.449], [6.216, 2.919, 14.623], [6.417, 4.105, 16.497], [10.476, 6.634, 23.578], [3.476, 1.384, 23.584], [1.725, 4.137, 21.82], [5.23, 8.168, 15.766], [2.48, 10.022, 16.454], [8.727, 9.392, 21.818], [1.727, 1.411, 21.63], [8.728, 6.663, 21.624], [8.725, 2.671, 23.205], [10.476, 9.075, 23.636], [8.753, 1.517, 19.46], [6.972, 3.822, 23.631], [5.221, 1.409, 21.624], [6.976, 1.382, 23.575], [7.137, 4.164, 18.427], [1.492, 4.176, 18.868], [5.225, 6.66, 21.626], [3.096, 5.514, 19.985], [5.223, 2.672, 23.205], [8.724, 4.14, 21.817], [8.73, 1.412, 21.622], [10.474, 5.257, 22.11], [1.727, 6.659, 21.627], [6.975, 0.006, 22.109], [9.078, 7.907, 17.823], [3.475, 3.825, 23.638], [2.889, 2.836, 19.71], [6.974, 5.257, 22.11], [3.475, 0.007, 22.116], [0.031, 5.337, 19.959], [2.969, 5.246, 15.413], [7.876, 2.01, 15.35], [3.422, 7.98, 19.627], [0.453, 9.645, 15.514], [1.728, 9.386, 21.818], [8.726, 7.924, 23.206], [4.405, 6.533, 17.173], [3.474, 6.632, 23.582], [10.475, 1.383, 23.582], [5.222, 4.139, 21.816], [7.192, 0.139, 19.878], [6.975, 9.073, 23.635], [6.572, 3.852, 12.893], [10.421, 0.124, 19.988], [0.047, 7.957, 19.903], [9.096, 0.162, 17.844], [4.412, 10.166, 12.116], [7.165, 9.879, 12.425], [8.541, 2.768, 17.865], [2.094, 7.872, 11.11], [8.481, 10.379, 15.721], [1.644, 6.299, 18.048], [0.666, 6.934, 15.504], [0.629, 0.68, 14.114], [4.39, 3.233, 15.399], [0.084, 2.08, 15.115], [0.293, 2.559, 19.394], [2.346, 6.612, 16.28], [8.97, 8.113, 14.996], [2.186, 1.283, 17.421], [0.635, 8.483, 13.233], [1.918, 7.121, 19.721], [8.486, 6.607, 16.16], [4.518, 4.587, 16.759], [0.581, 3.88, 16.999], [6.768, 6.855, 15.979], [2.233, 2.877, 15.789], [5.151, 4.462, 18.731], [10.194, 9.258, 18.58]]}, "structure_after_r2SCAN": {"cell_angstrom": [10.5, 10.5, 29.0], "elements": "O O O O O O O O O Si O O Si Si O Si Si Si O O O O O O O Si O O O O O Si O O O O O O O O O O Si Si Si O Si O O O Si O O O Si Si O O Si Si Si O Si O Si Si O O Si O Si Si O Hf O O Hf Hf Hf O O Hf Hf O O O O Hf O O O O Hf Hf Hf Hf Hf O O O O Hf Hf O O O Hf O Hf O O O Hf Hf O O Hf O O Hf O Hf O O O Hf Hf O O O O O O Hf O O O O O O O O O O O O O O Dy O O Ti O O O Ti O O O Ti Ti Ti O O Dy O Ti", "tags": "01101110110101000101001000100111001000011100110111111101000100000100111121112212122111121122111111222112222212221121222222121221111122122212111111111111111111111111111", "positions_angstrom": [[2.528, 2.356, 7.9], [2.927, 3.869, 17.338], [9.212, 0.1, 10.783], [9.384, 2.866, 5.628], [0.616, 1.48, 12.413], [1.078, 3.978, 11.61], [3.073, 2.184, 12.148], [5.701, 1.542, 8.286], [5.207, 1.77, 10.816], [2.329, 8.601, 9.66], [9.777, 0.232, 5.897], [0.135, 6.216, 12.196], [1.121, 2.605, 8.674], [8.386, 0.253, 12.178], [4.651, 5.591, 5.358], [5.046, 5.304, 8.512], [5.757, 1.38, 6.673], [10.098, 9.626, 9.832], [10.267, 6.33, 7.713], [7.402, 2.944, 10.197], [6.161, 8.542, 8.015], [0.676, 4.146, 8.518], [2.229, 0.705, 14.621], [8.3, 8.687, 6.346], [2.06, 7.514, 8.498], [2.782, 2.344, 6.282], [5.899, 8.062, 18.651], [6.246, 7.569, 5.572], [6.214, 5.723, 7.48], [10.022, 8.203, 10.639], [1.225, 9.815, 9.632], [10.203, 4.852, 11.47], [2.756, 3.814, 5.594], [6.211, 10.37, 6.198], [9.016, 4.044, 12.156], [10.495, 1.789, 7.833], [9.468, 9.701, 8.352], [2.093, 6.323, 6.189], [4.251, 1.66, 6.06], [3.844, 9.08, 9.357], [1.355, 1.967, 10.088], [5.87, 8.4, 10.82], [6.706, 8.83, 6.518], [8.045, 3.649, 6.214], [-0.119, 8.253, 14.62], [2.888, 8.136, 15.351], [3.29, 5.213, 6.176], [7.939, 1.762, 12.377], [9.27, 10.44, 13.505], [4.815, 6.632, 9.38], [4.445, 1.282, 12.155], [5.314, 3.995, 9.376], [5.246, 1.47, 13.527], [5.323, 8.39, 13.66], [1.117, 7.121, 7.227], [7.665, 3.226, 11.798], [1.428, 1.684, 5.633], [7.371, 4.934, 5.386], [9.78, 4.975, 8.479], [1.589, 2.44, 11.586], [6.162, 5.963, 5.875], [6.855, 2.518, 6.238], [9.676, 9.382, 6.781], [8.59, 4.231, 7.654], [10.389, 1.69, 6.201], [5.229, 8.2, 9.347], [3.717, 4.89, 7.707], [0.492, 8.458, 6.536], [5.612, 9.154, 12.253], [9.526, 5.246, 10.037], [5.919, 2.522, 9.602], [0.594, 7.686, 11.752], [3.309, 9.03, 23.406], [4.707, 2.307, 19.523], [4.107, 9.56, 16.942], [8.501, 5.401, 17.556], [1.56, 2.629, 22.976], [1.561, 7.878, 22.973], [9.206, 3.458, 15.972], [6.812, 6.589, 23.342], [6.856, 2.784, 19.702], [3.309, 5.214, 21.875], [5.06, 7.878, 22.974], [1.284, 9.336, 17.939], [6.467, 9.561, 16.301], [5.271, 1.484, 17.898], [6.945, 5.69, 19.666], [10.314, -0.035, 21.875], [3.505, 0.38, 19.74], [8.699, 5.1, 14.995], [10.308, 3.78, 23.399], [5.059, 9.345, 21.586], [1.644, 1.083, 19.212], [5.73, 10.003, 18.144], [4.785, 6.55, 19.15], [8.855, 6.567, 19.217], [6.111, 2.968, 14.47], [6.264, 4.119, 16.305], [10.311, 6.59, 23.342], [3.312, 1.34, 23.348], [1.561, 4.094, 21.584], [5.058, 8.143, 15.64], [2.302, 9.994, 16.276], [8.562, 9.349, 21.582], [1.562, 1.367, 21.394], [8.564, 6.62, 21.388], [8.56, 2.627, 22.968], [10.311, 9.032, 23.4], [8.594, 1.493, 19.239], [6.807, 3.778, 23.395], [5.057, 1.366, 21.388], [6.811, 1.339, 23.339], [6.982, 4.14, 18.231], [1.346, 4.166, 18.683], [5.06, 6.617, 21.39], [2.922, 5.496, 19.75], [5.058, 2.628, 22.969], [8.56, 4.097, 21.581], [8.566, 1.369, 21.386], [10.31, 5.214, 21.874], [1.563, 6.616, 21.39], [6.81, -0.038, 21.873], [8.918, 7.888, 17.61], [3.31, 3.781, 23.401], [2.731, 2.814, 19.506], [6.809, 5.214, 21.873], [3.31, -0.037, 21.879], [-0.147, 5.31, 19.723], [2.741, 5.214, 15.195], [7.738, 2.041, 15.21], [3.284, 7.964, 19.445], [0.269, 9.658, 15.418], [1.563, 9.342, 21.582], [8.562, 7.88, 22.97], [4.216, 6.498, 16.98], [3.31, 6.589, 23.345], [10.311, 1.339, 23.345], [5.058, 4.095, 21.579], [7.022, 0.096, 19.66], [6.811, 9.03, 23.399], [6.51, 3.866, 12.732], [10.261, 0.097, 19.758], [-0.129, 7.939, 19.694], [8.939, 0.147, 17.636], [4.343, 10.168, 11.998], [7.068, 9.868, 12.412], [8.412, 2.776, 17.687], [2.075, 7.845, 11.097], [8.266, 10.406, 15.552], [1.488, 6.306, 17.85], [0.434, 6.955, 15.377], [0.485, 0.701, 14.002], [4.241, 3.277, 15.174], [-0.054, 2.112, 14.978], [0.148, 2.54, 19.184], [2.145, 6.585, 16.074], [8.773, 8.143, 14.803], [2.016, 1.266, 17.217], [0.54, 8.52, 13.148], [1.751, 7.144, 19.506], [8.314, 6.604, 15.942], [4.355, 4.581, 16.554], [0.453, 3.919, 16.812], [6.59, 6.834, 15.786], [2.097, 2.872, 15.605], [4.993, 4.427, 18.536], [10.038, 9.235, 18.357]]}, "notes_on_the_results": {"known_limit": "Where our DFT code holds a lanthanide's 4f shell in the core, it uses pslibrary's PAW files with an added f projector. That projector was set by agreement with VASP, so a repeat in VASP isn't wholly independent. "}, "run_times": ["melt and quench of 2 cells with the learned potential PET-MAD, 64 runs (167 atoms): 2,048 to 5,146 s each on 4 vCPUs (AMD EPYC, Intel Xeon).", "r²SCAN relaxation in our DFT code, 127 runs (167 atoms): 100 to 1,174 s each on 16 vCPUs (AMD EPYC, Intel Xeon).", "HSE06 single point in our DFT code, 4 runs (167 atoms): 507 to 1,115 s each on 16 vCPUs (AMD EPYC, Intel Xeon)."]}